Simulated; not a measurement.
{"formula": "Mg8NiSn2", "space_group": "Immm", "property": "optical response and colour of a metal", "method": {"name": "r²SCAN", "program": "dft", "known_error": "In our tests on 21 metals, its reflectance near 633 nm missed the measured one by 4 percentage points in the median, but by 19 to 28 in copper, TiN and AuAl₂, and in an earlier test by 38 in VN."}, "notes": ["The spectrum is that of independent particles, without local fields or spin–orbit coupling. The free electrons' damping isn't calculated, but taken as 0.1 eV. The transitions between bands are smeared by 0.1 eV, and their lifetimes, which would smooth peaks and dips, are left out.", "A reflectance is a flat surface's at normal incidence, and the colour is that of its mirror reflection in daylight. They and ε are means over polarisations. The film is free-standing and has that mean ε, and the sunlight is AM1.5G. The sphere is far smaller than the wavelength, and a value for a range is a mean over photon energy.", "The lowest plasmon is taken as the first energy at which ε₁ rises through zero with an ε₂ under 2, or under 5 if that zero is sharp. The strongest peak of energy loss can lie far higher. Over 8 eV ε₁ often grazes zero, so the plasmon can be many eV wide, and another zero could have counted. Its energy hasn't been tested against measurement."], "values": {"unscreened_plasma_energy_of_free_electrons_eV": 4.14, "least_unscreened_plasma_energy_over_polarisations_eV": 3.6, "polarisation_of_plasmon_and_onset": "along a", "lowest_plasmon_eV": 12.2, "interband_onset_eV": null, "reflectance_percent": {"450 nm": 72, "550 nm": 70, "633 nm": 69, "650 nm": 68}, "permittivity_at_633_nm": {"ε1": -8.5, "ε2": 45}, "interband_ε2": {"0.5 eV": 29, "0.75 eV": 32, "1 eV": 24, "1.25 eV": 30, "1.5 eV": 42, "2 eV": 43, "3 eV": 15, "5 eV": 2.6}, "plasmonic_quality_−ε1/ε2_at_633_nm": 0.19, "colour_CIELAB": {"L*": 87, "a*": -1, "b*": -1, "C*": 1}, "sunlight_absorbed_by_an_opaque_piece_percent": 34, "daylight_through_a_10_nm_film_percent": 10, "width_of_hyperbolic_range_eV": 0.0, "absorption_of_a_small_sphere_in_water_um2_per_um3": {"400 to 700 nm": 8.3, "700 to 1350 nm": 3.2}, "mean_interband_ε2_from_800_to_2500_nm": 31}, "structure": {"cell": {"a": 4.852, "b": 6.641, "c": 14.406}, "sites": [["Mg", "4g", 0, 0.2238, 0], ["Mg", "4i", 0, 0, 0.1833], ["Mg", "8l", 0, 0.2477, 0.3711], ["Ni", "2b", 0, 0.5, 0.5], ["Sn", "4j", 0.5, 0, 0.3204]], "relaxed_in": "r²SCAN", "starting_structure": "a calculated one from the Alexandria database"}, "ground_state": {"method": "r²SCAN", "program": "dft", "energy_above_hull_meV_per_atom": 71, "magnetic_order": "none"}, "notes_on_the_results": {"notes": ["The free electrons' plasma energy is 4.14 eV (4.8 along a, 3.9 along b and 3.6 along c). The plasmon is given for light polarised along a, where the crystal conducts best. That polarisation's ε₁ first rises through zero at 1.06 eV, but with an ε₂ of 22 that is too damped to count as a plasmon. The lowest zero that is sharp, or has little loss, is the plasmon at 12.20 eV.", "Up to 8 eV, the mean ε₂ of the transitions between bands has a local peak of 50 at 1.8 eV. For light polarised along a, the ε₂ of the transitions between bands is already over 1 at 0.3 eV, the lowest energy that is looked at, so no onset is given. A clear window, in which it stays under 1 just above the plasmon, is looked for only where the plasmon lies under 5 eV.", "At 633 nm, depending on the polarisation, it reflects 67% along a, 72% along b and 68% along c, a contrast of 5 points.", "The absorption of a small sphere of it in water has no strong, clear peak between 0.5 and 5 eV, but rises to 113 μm² per μm³ by 5 eV. The sphere's plasmon needs ε₁ near −3.5 and a small ε₂.", "From 0.64 eV to 1.05 eV, ε₁ is negative for one polarisation and positive for another, and that is the widest of several such stretches. But to count as hyperbolic it has to be larger in size than ε₂ in both, and no such range is 0.05 eV wide. Within that stretch it comes nearest at 0.93 eV, where ε is −11 + 23i along a, 8.8 + 24i along b and 15 + 31i along c.", "The remaining notes are on the crystal's structure and ground state.", "The crystal's relaxation began in space group C2/m with 11 atoms in the primitive cell, and ended within 0.03 Å of the higher symmetry of space group Immm."]}, "run_times": {"this_property": ["r²SCAN single point with independent-particle optics (11 atoms, 243 k-points, 136 bands, k·p interpolation between the k-points): 47 s on 16 vCPUs (AMD EPYC)."]}}